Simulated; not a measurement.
{"formula": "ZrCo2", "space_group": "Fd-3m", "property": "surface energy and work function", "of": {"face": "(1 1 1)", "terminations": ["Zr, with Co at 0.50 Å beneath it as cut", "3 Co, with Zr at 1.50 Å beneath it as cut"]}, "method": {"name": "r²SCAN on a slab", "program": "dft", "known_error": "In our r²SCAN tests on four faces of Fe and Ni, work functions were 0.25 to 1.0 eV too low, and Fe's mean surface energy matched measurement; other magnets' are untested."}, "notes": ["The slab was started in the crystal's magnetic order, and no other was tried at the face.", "The surface stress is rough: in our test on one face of a metal, it went from 0.8 to 1.9 N/m with the mesh and the thickness.", "The moments are sizes, for each element's outermost atoms, however deep those lie. Each is within a sphere whose radius is about 0.4 of its atom's shortest bond, so a change in that bond at the face changes the value by that alone.", "The cut breaks 43.1 Zr–Co (2.88 Å), 14.4 Co–Co (2.46 Å) and 4.8 Zr–Zr (3.01 Å) bonds per nm², for the two new faces together.", "The slab's two sides differ, so its energy and stress are their means, and any pair of numbers is in the order of the terminations.", "The slab is bare and stoichiometric. A learned potential (PET-OMat) chose its cut and starting positions, from which r²SCAN relaxed it, with its middle held. A reconstruction may have been missed, and no other thickness was tried.", "The remaining notes are on the crystal's structure and ground state.", "r²SCAN puts the magnetic metals Cr, Fe and Co too low in energy beside many of their compounds, so one that has been made can seem unstable, most of all where that element is among its competing phases.", "r²SCAN can give a metal moments that are too large, or that the real one lacks, and can choose the wrong order."], "values": {"mean_surface_energy_J_per_m2": 2.5, "work_function_eV": [3.87, 4.79], "mean_tensile_surface_stress_averaged_over_directions_N_per_m": 1.5, "outer_atoms_move_out_from_slab_middle_A": [{"Zr": -0.05}, {"Co": -0.12}], "moment_within_spheres_of_topmost_atoms_μB": [{"Zr": 0.48, "Co": 1.62}, {"Zr": 0.43, "Co": 1.59}], "their_moment_within_spheres_in_the_crystal_μB": [{"Zr": 0.35, "Co": 1.39}, {"Zr": 0.35, "Co": 1.39}]}, "structure": {"origin_choice": 2, "cell": {"a": 6.946}, "sites": [["Zr", "8a", 0.125, 0.125, 0.125], ["Co", "16d", 0.5, 0.5, 0.5]], "relaxed_in": "r²SCAN", "starting_structure": "a measured one from the Crystallography Open Database", "slab": {"atoms": 18, "thickness_A": 12.0, "surface_cell": {"a": 4.91, "b": 4.91, "gamma": 120.0}}}, "ground_state": {"method": "r²SCAN", "program": "dft", "energy_above_hull_meV_per_atom": 34, "magnetic_order": "ferromagnetic"}, "notes_on_the_results": {"notes": ["Another cut of this face gives 2.43 J/m², as the mean of its two sides."]}, "run_times": {"this_property": ["The learned potential PET-OMat, first guess at the structure, which DFT may not use (6 atoms): 8 s on 4 vCPUs (AMD EPYC).", "The learned potential PET-OMat, screening and relaxations of candidate slabs, 3 runs (at most 96 atoms): from 42 s (1 face) to 95 s (7 faces) on 16 vCPUs, summing to 3.0 min.", "r²SCAN relaxation in a fixed cell, 7 runs (spin-polarised, cell with vacuum): from 52 s (18 atoms, 64 k-points, 4 steps) to 9.7 min (60 atoms, 24 k-points, 7 steps) on 16 vCPUs (AMD EPYC), summing to 31 min.", "r²SCAN single point, 10 runs (spin-polarised): from 32 s (18 atoms, 121 k-points, cell with vacuum) to 7.4 min (60 atoms, 44 k-points, cell with vacuum) on 16 vCPUs (AMD EPYC), summing to 25 min.", "r²SCAN single point, 3 runs (6 atoms, spin-polarised): from 95 s (2,057 k-points) to 3.8 min (2,376 k-points) on 4 vCPUs (AMD EPYC), summing to 7.4 min.", "Together these used 16 vCPU-hours.", "These runs were for 7 cuts of its faces together."]}}